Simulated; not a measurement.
{"formula": "Li3Cr2US6", "space_group": "C2/m", "property": "band gap", "method": {"name": "HSE06, without phonons or spin–orbit coupling", "program": "dft", "known_error": "We have no test on such magnets, and in our tests on four magnetic dioxides of actinides HSE06 missed the measured gap by 0.3 eV on average."}, "notes": ["The least direct gap is taken within one spin.", "HSE06's band edges were sought on its k-mesh, at points where the ground state's bands lie at or near their edges, and where its own levels pointed to a narrower gap. So a place that symmetry doesn't fix is usually taken from those bands, and is only rough.", "HSE06 can open a false gap in a magnetic chalcogenide, pnictide or intermetallic compound of V, Cr, Fe, Co or Ni that is really a metal, or make a real gap far too wide: in one of our tests three times the measured one.", "HSE06 with spin–orbit coupling isn't set up here for magnets.", "Spin–orbit coupling, which is left out, splits a partly filled f shell, and may change this gap markedly.", "Coordinates of k are in the reciprocal axes of the conventional cell.", "The remaining notes are on the crystal's structure and ground state.", "A partly filled 5f shell has several states in r²SCAN, and a calculation can end in one that is up to 0.1 eV per atom above the lowest, with another gap and another ranking of the magnetic orders.", "The ground state's moments on uranium are the spins alone, without the orbital moments that spin–orbit coupling brings. The real moments on uranium, and their order, may be quite different, or they may vanish.", "r²SCAN puts the filled 5f levels of uranium too high and the empty ones too low, which can close a gap, and then makes its magnetic order unreliable.", "r²SCAN can give a metal moments that are too large, or that the real one lacks, and can choose the wrong order."], "caution": "The crystal's structure or ground state is in some doubt; see the notes after the results.", "values": {"band_gap_eV": 0.06, "gap_type": "indirect", "valence_top_at": "Γ", "conduction_bottom_at": "zone-boundary point k = (0.5, 0.5, 0)", "least_direct_gap_eV": 0.56, "least_direct_gap_at": "near k = (0, 0.17, 0)", "band_gap_with_spin_orbit_eV": null}, "structure": {"cell": {"a": 6.333, "b": 10.973, "c": 6.45, "beta": 108.98}, "sites": [["Li", "2a", 0, 0, 0], ["Li", "4g", 0, 0.3315, 0], ["Cr", "4h", 0, 0.1668, 0.5], ["U", "2d", 0, 0.5, 0.5], ["S", "4i", 0.2186, 0, 0.7381], ["S", "8j", 0.2416, 0.1803, 0.2646]], "relaxed_in": "r²SCAN", "starting_structure": "a calculated one from the Alexandria database"}, "ground_state": {"method": "r²SCAN", "program": "dft", "energy_above_hull_meV_per_atom": 31, "band_gap_eV": 0.0, "band_gap_with_spin_orbit_eV": 0.0, "magnetic_order": "ferromagnetic", "kind_of_order_is_decided_in_this_method": false}, "notes_on_the_results": {"notes": ["Both edges belong to the majority spin.", "The remaining notes are on the crystal's structure and ground state.", "The magnetic order is undecided, since the lowest states are too close to rank with confidence.", "The ground state's bands, in r²SCAN, touch or overlap only slightly, and that functional can close a real gap."]}, "run_times": {"this_property": ["HSE06 single point with band energies, 5 runs (12 atoms, 80 k-points, spin-polarised): from 7.4 min (bands at 5 k-points) to 9.9 min (bands at 10 k-points) on 16 vCPUs (Intel Xeon), summing to 43 min.", "PBEsol+U single point, 6 runs (12 atoms, 18 k-points, spin-polarised): 11 to 19 s each on 4 vCPUs (Intel Xeon), summing to 90 s.", "PBEsol+U search for the lowest filling of the orbitals (12 atoms, 18 k-points, spin-polarised, light settings): 28 s on 4 vCPUs (Intel Xeon).", "Together these used 12 vCPU-hours."]}}